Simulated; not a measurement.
{"formula": "Y2Rh5AgB2", "space_group": "P4/mbm", "property": "electric field gradients and quadrupole couplings", "method": {"name": "r²SCAN", "program": "dft", "known_error": "In our tests on 74 crystals, 83 quadrupole couplings of various elements lay typically 10% from the measured ones, and within 25% four times in five, though small ones can be far off."}, "notes": ["The gradients are for atoms at rest. Vzz is the tensor's principal value of largest size. A coupling is the size of eQVzz/h, for the isotope's tabulated quadrupole moment Q (Stone, IAEA, INDC(NDS)-0833, 2021). A site's number counts its element's sites in the structure's order."], "caution": "Some of these results are doubtful; see the notes after them.", "structure": {"cell": {"a": 9.558, "c": 3.197}, "sites": [["Y", "4g", 0.1765, 0.6765, 0], ["Rh", "2c", 0, 0.5, 0.5], ["Rh", "8j", 0.0706, 0.2267, 0.5], ["Ag", "2a", 0, 0, 0], ["B", "4g", 0.3772, 0.8772, 0]], "relaxed_in": "r²SCAN", "starting_structure": "a calculated one from the Alexandria database"}, "values": {"sites": {"Y": {"Vzz_1e21_V_per_m2": 8.32, "asymmetry": 0.57}, "Rh1": {"Vzz_1e21_V_per_m2": -10.1, "asymmetry": 0.06}, "Rh2": {"Vzz_1e21_V_per_m2": 5.33, "asymmetry": 0.94}, "Ag": {"Vzz_1e21_V_per_m2": -0.53, "asymmetry": 0.0}, "B": {"Vzz_1e21_V_per_m2": 0.46, "asymmetry": 0.57, "Vzz_axis": "at right angles to c", "isotope": "11B", "quadrupole_coupling_size_MHz": 0.451, "highest_NQR_line_MHz": 0.237}}}, "ground_state": {"method": "r²SCAN", "program": "dft", "energy_above_hull_meV_per_atom": 74, "magnetic_order": "none"}, "notes_on_the_results": {"notes": ["By Löwdin's projections, B's p orbital along the axis of Vzz holds 0.81 electrons, and the two across it 0.86 each on average. These counts move charge from anions to cations, so they compare only between sites with like neighbours, and to about 0.03 electron. In our tests an imbalance of under 0.2 electron followed the gradient poorly.", "At Y, Rh1, Rh2 and Ag, a coarser mesh of k-points may change the gradient by up to a quarter, or by 0.04 × 10²¹ V/m² where it is small.", "Where the asymmetry is near 1, Vzz's sign and axis say little."]}, "run_times": {"this_property": ["r²SCAN single point with electric field gradients, 2 runs (20 atoms): 19 s (324 k-points) and 21 s (640 k-points) on 16 vCPUs (Intel Xeon).", "r²SCAN single point (20 atoms, 324 k-points): 32 s on 16 vCPUs (Intel Xeon).", "Together these used 19 vCPU-minutes."]}}